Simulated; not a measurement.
{"formula": "AgZnCr4S8", "space_group": "F-43m", "property": "magnetic ground state among collinear orders", "method": {"name": "r²SCAN", "program": "dft", "known_error": "On metals of V to Ni other than oxides and halides in our tests, it told rightly whether a magnet has a net moment or is an antiferromagnet in 82 of 96, made strong magnets' net moments 14% too large on average, and gave moments to 13 of 22 that have no magnetic order. Its competing phases and elements may have used one too. Put on one zero, their energies agreed within 0.13 meV per atom in nine of ten, but about one magnetic run in fifty ended in another state."}, "notes": ["The moments are spins alone, and a site's is that within a sphere whose radius is about 0.4 of its atom's shortest bond.", "A label such as S1 counts that element's sites, in the structure's order.", "The polarisation is averaged over about 0.1 eV.", "Moments that are too large can reverse the polarisation's sign, as they do in iron.", "In our tests r²SCAN made most magnetic metals' net moments too large, a few by over half. A weak moment can be several times too large, and even a large one may not be real.", "Without a U, r²SCAN can turn an insulating sulfide or selenide with moments into a metal, as r²SCAN did GaV₄S₈ in our tests, though most such metals had no gap in HSE06 either."], "caution": "Some of these results are doubtful; see the notes after them.", "values": {"magnetic_order": "ferromagnetic", "kind_of_order_is_decided_in_this_method": true, "net_moment_μB_per_formula_unit": 11.01, "magnetisation_T": 0.5, "site_moments_μB": {"Ag": -0.1, "Cr": 2.73, "S1": -0.1, "S2": -0.15}, "spin_polarisation_at_fermi_level_percent": 91, "list_of_orders": [{"order": "parallel spins", "energy_meV_per_magnetic_atom": 0}, {"order": "spins opposed in none of the Cr–Cr pairs at 3.54 Å, half at 3.59 Å and half at 6.17 Å", "energy_meV_per_magnetic_atom": 16.4}, {"order": "spins opposed in none of the Cr–Cr pairs at 3.54 Å, 2/3 at 3.59 Å and 2/3 at 6.17 Å", "energy_meV_per_magnetic_atom": 19.4}, {"order": "spins opposed in 2/3 of the Cr–Cr pairs at 3.54 Å, none at 3.59 Å and 2/3 at 6.17 Å", "energy_meV_per_magnetic_atom": 45}]}, "structure": {"cell": {"a": 10.074}, "sites": [["Ag", "4a", 0, 0, 0], ["Zn", "4c", 0.25, 0.25, 0.25], ["Cr", "16e", 0.6258, 0.6258, 0.6258], ["S", "16e", 0.3846, 0.3846, 0.3846], ["S", "16e", 0.8611, 0.8611, 0.8611]], "relaxed_in": "r²SCAN", "starting_structure": "a calculated one, made by putting other elements into a structure from the Materials Project or the Crystallography Open Database and relaxing it with the learned potential PET-OMat"}, "ground_state": {"method": "r²SCAN", "program": "dft", "energy_above_hull_meV_per_atom": 12}, "notes_on_the_results": {"notes": ["By their coarse meshes of k-points, the list's energies can be several meV off.", "This is the lowest state found from seven collinear starts. The list's distances and energies, per Cr, are from rougher runs with fewer k-points, on the structure relaxed from parallel spins. With the two compared states relaxed and with the full k-points, the best other state lies 12.8 meV per Cr higher. The list leaves out further states, from +59 up.", "The ground state's Fermi level lies about 0.2 eV below a gap of about 1.0 eV, with 1 hole between them for every 14 atoms. The minority spin has a gap of 1.16 eV, with the Fermi level within 0.05 eV of its lower edge."]}}